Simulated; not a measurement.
{"formula": "AlCr5Se8", "space_group": "F-43m", "property": "relaxed structure and formation energy", "method": {"name": "r²SCAN", "program": "dft", "known_error": "On compounds other than oxides and halides in our tests, it missed measured formation enthalpies by 0.06 eV per atom and volumes by 1.6% on average. Its competing phases and elements may have used any of our builds. Put on one zero, their energies agreed within 0.13 meV per atom in nine of ten, but about one magnetic run in fifty ended in another state."}, "notes": ["A learned potential took the relaxation's first steps, and DFT finished it. No distortion of lower symmetry was looked for, except any that an order of spins or orbitals brings, so the crystal may be unstable against one.", "The hull is built from a list of measured and predicted phases of these elements, in the same method. Most of those were relaxed by a learned potential and then loosely by DFT, which in a few left the potential's cell as it was.", "In our tests the cohesive energies of 22 transition metals missed by 0.4 eV per atom on average, and a compound carries its elements' errors in proportion.", "A label such as Cr1 counts that element's sites, in the structure's order.", "The formation energy is relative to fcc Al, antiferromagnetic bcc Cr and trigonal Se.", "r²SCAN can choose the wrong magnetic order, or give one to a crystal that really has none."], "caution": "Some of these results are doubtful; see the notes after them.", "structure": {"cell": {"a": 10.602}, "sites": [["Al", "4a", 0, 0, 0], ["Cr", "4c", 0.25, 0.25, 0.25], ["Cr", "16e", 0.6221, 0.6221, 0.6221], ["Se", "16e", 0.3851, 0.3851, 0.3851], ["Se", "16e", 0.8677, 0.8677, 0.8677]], "relaxed_in": "r²SCAN", "before_relaxation": {"source": "a calculated one from the Alexandria database", "space_group": "F-43m", "cell": {"a": 10.637}, "sites": [["Al", "4a", 0, 0, 0], ["Cr", "4c", 0.25, 0.25, 0.25], ["Cr", "16e", 0.6223, 0.6223, 0.6223], ["Se", "16e", 0.3849, 0.3849, 0.3849], ["Se", "16e", 0.8667, 0.8667, 0.8667]]}}, "values": {"formation_energy_eV_per_atom": -0.858, "energy_above_hull_meV_per_atom": 0, "cohesive_energy_eV_per_atom": 3.8, "band_gap_eV": 0.46, "gap_is_direct": false, "least_direct_gap_eV": 0.73, "density_g_per_cm3": 5.12, "volume_Å3_per_atom": 21.28, "magnetic_order": "ferromagnetic", "kind_of_order_is_decided_in_this_method": true, "net_moment_μB_per_formula_unit": 17.0, "dimensions_of_bonding": 3, "is_polar": false, "nearest_neighbours_Å": {"Al–Se": 2.43, "Cr–Se": 2.48}, "neighbours": {"Al": "4 Se at 2.43 Å [AlSe₄ tetrahedron]", "Cr1": "4 Se at 2.48 Å [CrSe₄ tetrahedron]", "Cr2": "6 Se (3 at 2.52 and 3 at 2.61 Å) [CrSe₆ octahedron, angles 85 to 94°]", "Se1": "4 Cr (1 at 2.48 and 3 at 2.52 Å)", "Se2": "1 Al at 2.43 Å and 3 Cr at 2.61 Å"}, "shortest_distances_of_other_pairs_Å": {"Cr–Cr": 3.66}, "lowest_mixture_of_other_formulas": [{"formula": "Cr3Se4", "space_group": "C2/m", "share_of_atoms": 0.643, "formation_energy_eV_per_atom": -0.826, "structure_is_from": "the Materials Project"}, {"formula": "AlCrSe3", "space_group": "Pnma", "share_of_atoms": 0.34, "formation_energy_eV_per_atom": -0.952, "structure_is_by_analogy": true}, {"formula": "Cr4Al", "space_group": "I4/m", "share_of_atoms": 0.017, "formation_energy_eV_per_atom": -0.113, "structure_is_from": "Alexandria"}], "energy_above_that_mixture_meV_per_atom": -1}, "notes_on_the_results": {"notes": ["Through its 4 Se, Al shares corners with 12 Cr. Through its 4 Se, Cr1 shares corners with 12 Cr (Cr–Se–Cr 123°). Through its 6 Se, Cr2 shares edges with 6 Cr, and corners with 3 Al and 3 Cr (Cr–Se–Cr 123°).", "Learned potentials relaxed some other structures of this formula and put them higher, and DFT didn't calculate them. The nearest is in space group C2/m, and is estimated to lie about 165 meV per atom higher.", "The relaxed crystal is itself among the listed phases, one from Alexandria.", "The band gap is indirect, from Γ to X. Both edges of the gap belong to the majority spin. The least direct gap within one spin lies at a point near k = (1, 0.29, 0). Here k is in the reciprocal axes of the conventional cell.", "Without a U, the gap in r²SCAN of a compound with moments on an open d shell can be several times too narrow."]}, "run_times": {"relaxation_and_ground_state": ["The learned potential PET-OMat, first guess at the structure, which DFT may not use (14 atoms): 9 s on 4 vCPUs (Intel Xeon).", "r²SCAN single point, 8 runs (spin-polarised): from 19 s (14 atoms, 4×4×4 k-mesh, light settings) to 52 s (28 atoms, 32 k-points, light settings) on 4 vCPUs (AMD EPYC), summing to 4.2 min.", "r²SCAN single point, 5 runs (28 atoms, spin-polarised): from 14 s (32 k-points, light settings) to 23 s (64 k-points) on 16 vCPUs (AMD EPYC), summing to 92 s.", "r²SCAN relaxation, 2 runs (spin-polarised): 17 s (14 atoms, 4×4×4 k-mesh, 5 steps) and 34 s (28 atoms, 32 k-points, 6 steps) on 16 vCPUs (AMD EPYC).", "r²SCAN single point with band energies, 2 runs (14 atoms, 5×5×5 k-mesh, spin-polarised): 17 s (bands at 18 k-points) and 21 s (bands at 33 k-points) on 16 vCPUs (AMD EPYC).", "Together these used 66 vCPU-minutes."]}}